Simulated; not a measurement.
{"formula": "CsF", "space_group": "Pm-3m", "property": "relaxed structure and formation energy", "method": {"name": "r²SCAN", "program": "dft", "known_error": "On oxides and halides in our tests, it missed measured formation enthalpies by 0.07 eV per atom and volumes by 1% on average. Its competing phases and elements may have used any of our builds. Put on one zero, their energies agreed within 0.13 meV per atom in nine of ten, but about one magnetic run in fifty ended in another state."}, "notes": ["A learned potential took the relaxation's first steps, and DFT finished it. No distortion of lower symmetry was looked for, except any that an order of spins or orbitals brings, so the crystal may be unstable against one.", "The hull is built from a list of measured and predicted phases of these elements, in the same method. Most of those were relaxed by a learned potential and then loosely by DFT, which in a few left the potential's cell as it was.", "The formation energy is relative to bcc Cs and F₂ molecules.", "A real form can lie above another if it is made at high pressure or temperature. DFT can also misrank two forms, as r²SCAN puts rutile above anatase, and hcp Co above bcc.", "The gap of a halide in r²SCAN is typically 25 to 35% too narrow, by our tests."], "values": {"formation_energy_eV_per_atom": -2.784, "energy_above_hull_meV_per_atom": 72, "cohesive_energy_eV_per_atom": 3.56, "band_gap_eV": 6.75, "gap_is_direct": true, "least_direct_gap_eV": 6.75, "density_g_per_cm3": 5.25, "volume_Å3_per_atom": 24.01, "magnetic_order": "none", "dimensions_of_bonding": 3, "is_polar": false, "nearest_neighbours_Å": {"Cs–F": 3.15}, "neighbours": {"Cs": "8 F at 3.15 Å [CsF₈ cube]", "F": "8 Cs at 3.15 Å"}, "shortest_distances_of_other_pairs_Å": {"Cs–Cs": 3.63}, "lowest_mixture_of_other_formulas": [{"formula": "Cs6F5", "space_group": "C2/m", "share_of_atoms": 0.611, "formation_energy_eV_per_atom": -2.551, "structure_is_from": "Alexandria"}, {"formula": "Cs3F4", "space_group": "I4/mmm", "share_of_atoms": 0.389, "formation_energy_eV_per_atom": -2.433, "structure_is_from": "Alexandria"}], "energy_above_that_mixture_meV_per_atom": -280}, "measured": ["Measured on CsF (rocksalt, Fm-3m): band gap 9.9 eV.", "Measured on CsF (Fm-3m): band gap 9.9 eV.", "Measured on CsF (Fm-3m): cohesive energy 3.56 eV per atom.", "Measured on CsF (Fm-3m): cohesive energy 3.6 eV per atom (from formation heats).", "Measured on CsF (Fm-3m): cohesive energy 164.5 kcal/mol.", "Measured on CsF (NaCl structure, Fm-3m): density 4.627 g/cm³.", "Measured on CsF (Fm-3m): density 4.64 g/cm³ (single crystal).", "Measured on CsF (Fm-3m): formation enthalpy -531 kJ/mol (298 K).", "Measured on CsF (Fm-3m): formation enthalpy -553.4 kJ/mol (298.15 K, evaluated thermochemical data).", "Measured on CsF (cubic, Fm-3m): formation enthalpy -553.5 kJ/mol (298 K).", "Measured on CsF (Fm-3m): volume 27.11 Å³/atom (diffraction)."], "structure": {"cell": {"a": 3.635}, "sites": [["Cs", "1a", 0, 0, 0], ["F", "1b", 0.5, 0.5, 0.5]], "relaxed_in": "r²SCAN", "before_relaxation": {"source": "a calculated one from the Materials Project", "space_group": "Pm-3m", "cell": {"a": 3.702}, "sites": [["Cs", "1a", 0, 0, 0], ["F", "1b", 0.5, 0.5, 0.5]]}}, "notes_on_the_results": {"notes": ["The crystal lies 72 meV per atom above another structure of this formula, a measured one (COD 9008621) in space group Fm-3m. That structure has a formation energy of −2.856 eV per atom and 27.2 Å³ per atom, and is listed with 2 atoms in its primitive cell. On its own mesh of k-points, that structure's gap is 6.2 eV in r²SCAN.", "The relaxed crystal is itself among the listed phases, one from the Materials Project, and the Materials Project or the COD lists a sample in its space group.", "No moments survive from a start with parallel spins.", "The band gap is direct, at Γ."]}, "run_times": {"relaxation_and_ground_state": ["r²SCAN single point, 2 runs (2 atoms): 5 s (256 k-points, spin-polarised) and 5 s (864 k-points) on 4 vCPUs (AMD EPYC).", "r²SCAN relaxation (2 atoms, 256 k-points, 4 steps): 5 s on 4 vCPUs (AMD EPYC).", "r²SCAN single point with band energies, 2 runs (2 atoms, 256 k-points): 4 s (bands at 2 k-points) and 5 s (bands at 55 k-points) on 4 vCPUs (AMD EPYC).", "Together these used 96 vCPU-seconds."]}}